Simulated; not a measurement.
{"step": "Ti(N(CH3)2)3(Cp)* → Ti(cyclo[CCHCHCHCH])(N(CH3)2)3* + H*", "abbreviations": {"Cp": "cyclopentadienyl, C5H5"}, "face": "TiSi(210)", "about": "Part of a network of reactions for the thermal atomic layer deposition of TiSi on itself. The slab was cut from the crystal at rev-vdW-DF2's lattice (a = 6.520, b = 3.632, c = 4.994 Å), and is 8.2 Å thick, with its lowest 56% of atoms held and Si outermost. In rev-vdW-DF2 it had the lowest surface energy of 38 endings of 9 low-index faces that aren't polar, each in its smallest cell, at chemical potentials midway between those of the film's equilibria with its two neighbouring solids. In rev-vdW-DF2's tests of this slab with Cl, CO and an adatom, a finer k-mesh than the energies' moved an energy of adsorption by up to 0.005 eV (0.3%), a wider cell (where the site was the same) by 0.006 eV (0.4%), and more held layers by 0.03 eV (1.6%), where the percentages are of those energies' mean size.", "method": "Plane-wave PAW DFT in our DFT code. rev-vdW-DF2 made the structures and vibrations, from starts that learned potentials proposed, and r²SCAN+rVV10, optB88-vdW and RPBE are single points on those structures. optB88-vdW is close kin to rev-vdW-DF2, so their agreement shows little, and RPBE has no dispersion, so it binds large fragments too weakly. A star marks what is adsorbed. Each fragment is alone in its cell on a clean face, where a film that grows is crowded and rough. Energies are electronic, with no zero-point energy unless they say so. The slab is Ti64Si64, with its lowest 72 atoms held, in a cell of 1.95 nm² by 27.5 Å, with a dipole correction. Its k-mesh is 2×2 shifted for structures and 2×2 shifted for energies, which are extrapolated from a Gaussian smearing of 0.2 eV. Each energy had a search for lower electronic states. rev-vdW-DF2's also tested for a magnet, and the other methods have spin only where it found one. Wavenumbers are with the slab held still, so by the reduced mass the stretch of a bond to one of its atoms is too low, by up to about half where that atom is much the lighter. Reactants and products are each at their lowest found, and apart, from runs that aren't among those timed here. For a metal complex that any cycle doses, a whole silane, H2, O2, O3 and N2O, that is only among the forms in which it lands from the gas. Free molecules and solids were relaxed in rev-vdW-DF2 too, in cells and meshes of their own, and each method has one cutoff for them and the slab. Atoms count as bonded within 1.22 times the sum of their covalent radii plus 0.1 Å, and hollows of different stacking aren't told apart.", "search": "The learned potential PET-MAD began 18 scans and 40 guesses with the bonds half made, and refined the lowest, which it also tried at 24 other places. Another learned potential climbed from 32 copies of the lowest tops. DFT tried 4 of the lowest paths, and a lower one may exist. Moves between sites and conformers are taken to be faster than the step. One calculator jumped between all these structures, which is the likely cause of any warning on its trajectory's energy.", "known_errors": ["Against 15 barriers of small molecules on Ru, Rh, Ir and NiAl, derived from measurements (three are those of functionals that match molecular beams, one of them RPBE), the mean absolute error was 0.41 eV (46% of the mean size) in rev-vdW-DF2, 0.50 (55%) in r²SCAN+rVV10, 0.35 (39%) in optB88-vdW and 0.16 (18%) in RPBE. On average rev-vdW-DF2 put the 7 from the gas 0.56 eV (77%) too low, the 5 splittings on the surface 0.29 eV (31%) too low and the 3 recombinations 0.28 eV (22%) too high. In rev-vdW-DF2, 29 differences between them of over 0.2 eV (0.87 on average) were 58% off, and 86% had the right sign. So rev-vdW-DF2 missed our pass mark (0.2 eV and 25%, with differences under 50% off and 85% right in sign). RPBE met it. Trends between faces are barely tested. No measured case had a halogen, a precursor or a large ligand, or was on Mo or a silicide.", "In all 26 whole reactions that were checked against tabulated enthalpies (of metal halides, carbonyls and RuO₄), all four methods put the way from the gaseous precursor to the film too far uphill, by a mean 1.6 to 1.9 eV a molecule (47% to 57% of the mean size). Their spread doesn't show this error, and how it's shared among the steps is unknown.", "A random 162 steps were searched again on PET-MAD alone, about three times as hard and from another seed. In rev-vdW-DF2 its top was over 0.1 eV lower (about 14% of a typical barrier) in 24, and that much higher in 11. Only 10 of the lower ones were converged saddles that lead to the products, and those were at most 0.5 eV lower.", "As a test of the program alone, VASP made r²SCAN+rVV10 single points on the same structures for 1099 steps of smaller fragments without spin. Its barriers differed from our DFT code's by a mean 0.004 eV (0.6% of their mean size), and by at most 0.03."], "outcome": "The top is a saddle that was converged on DFT's forces, with a negative curvature along its mode. DFT relaxations from its two sides gave the structures before and after it. Those could stop at 0.05 eV/Å, so either may be a shelf and no true minimum.", "top_above_the_reactants_eV": {"rev-vdW-DF2": 0.47, "r²SCAN+rVV10": 0.65, "optB88-vdW": 0.58, "RPBE": 1.29, "range": "0.82 eV, 110% of their mean size (0.18 eV without RPBE)"}, "top_above_the_free_molecule_eV": {"rev-vdW-DF2": -0.71, "r²SCAN+rVV10": -0.62, "optB88-vdW": -0.76, "RPBE": 1.76, "range": "2.52 eV, 262% of their mean size (0.14 eV without RPBE)", "signs": "differ, but only by RPBE's"}, "reaction_energy_eV": {"rev-vdW-DF2": -1.15, "r²SCAN+rVV10": -1.1, "optB88-vdW": -0.99, "RPBE": -0.08, "range": "1.07 eV, 129% of their mean size (0.16 eV without RPBE)", "signs": "agree"}, "rates": {"about": "By transition-state theory, at kT/h over the highest in free energy of the top and the two sides, with no tunnelling, diffusion or count of equivalent paths. Where two fragments meet, a constant is per site, and is to be multiplied by both coverages. The adsorbate's atoms vibrate harmonically on a rigid slab, with imaginary modes and those under 50 cm⁻¹ raised to that, which understates the entropy of what is loosely bound.", "°C": [200, 300, 400], "forward": {"rev-vdW-DF2_zero_point_change_to_the_top_eV": -0.19, "rev-vdW-DF2_prefactor_over_the_top_at_300_°C_per_s": "1.0e+12", "log10_rate_constant_per_s": {"rev-vdW-DF2": [9.0, 9.6, 10.0], "r²SCAN+rVV10": [7.0, 8.0, 8.6], "optB88-vdW": [7.9, 8.7, 9.2], "RPBE": [0.2, 2.3, 3.9], "range": [8.8, 7.3, 6.1], "range_without_RPBE": [2.0, 1.6, 1.4]}}, "backward": {"rev-vdW-DF2_zero_point_change_to_the_top_eV": -0.09, "rev-vdW-DF2_prefactor_over_the_top_at_300_°C_per_s": "2.7e+13", "log10_rate_constant_per_s": {"rev-vdW-DF2": [-3.0, -0.1, 2.0], "r²SCAN+rVV10": [-4.4, -1.2, 1.0], "optB88-vdW": [-2.4, 0.5, 2.5], "RPBE": [-0.4, 2.1, 3.8], "range": [4.0, 3.3, 2.8], "range_without_RPBE": [2.0, 1.7, 1.5]}}, "from_the_gas": {"about": "Of an ideal gas that is trapped at every collision, and then either leaves or takes this step, on 15 sites a nm².", "collisions_per_site_and_s_at_10_Pa": [5200.0, 4700.0, 4300.0], "log10_chance_per_collision": {"rev-vdW-DF2": [0.0, -0.3, -1.0], "r²SCAN+rVV10": [-0.1, -0.8, -1.7], "optB88-vdW": [0.0, -0.1, -0.7], "RPBE": [-24.8, -21.7, -19.5], "range": [24.8, 21.6, 18.8], "range_without_RPBE": [0.1, 0.7, 1.0]}}}, "in_rev-vdW-DF2": {"apart": {"Ti(N(CH3)2)3(Cp)*": "H to 1 Ti", "Ti(cyclo[CCHCHCHCH])(N(CH3)2)3*": "Ti to 1 Si and 1 Ti; N to 1 Ti; C to 1 Si and 1 Ti; C to 1 Ti (×4)", "H*": "H to 1 Si and 2 Ti"}, "along_the_path": {"before": {"eV_against_the_top_on_the_structures_mesh": -0.09, "parting_C37–H38_Å": 1.19, "bonded": "Ti to 1 Ti; N to 1 Ti; C to 1 Ti (×5)"}, "top": {"eV_against_the_top_on_the_structures_mesh": 0.0, "parting_C37–H38_Å": 1.5, "bonded": "Ti to 1 Ti; N to 1 Ti; C to 1 Ti (×5); H to 1 Ti"}, "after": {"eV_against_the_top_on_the_structures_mesh": -0.62, "parting_C37–H38_Å": 2.81, "bonded": "Ti to 1 Ti; N to 1 Ti; C to 1 Ti (×5); H to 2 Ti"}}, "at_the_top": {"bonds_to_the_slab_Å": {"Ti1–Ti(s)": [3.39], "N15–Ti(s)": [2.21], "C29–Ti(s)": [2.31], "C31–Ti(s)": [2.38], "C33–Ti(s)": [2.41], "C35–Ti(s)": [2.38], "C37–Ti(s)": [2.37], "H38–Ti(s)": [2.12]}, "own_bonds_Å": {"Ti1–N6": 1.96, "C2–N6": 1.46, "N6–C7": 1.46, "Ti1–N15": 2.11, "C11–N15": 1.48, "N15–C16": 1.48, "Ti1–N24": 1.91, "C20–N24": 1.44, "N24–C25": 1.45, "C29–C31": 1.43, "C31–C33": 1.41, "C33–C35": 1.42, "Ti1–C37": 2.21, "C29–C37": 1.45, "C35–C37": 1.45, "Ti1–H38": 2.11}, "bader_charge_e": -0.74, "bader_charges_e": {"Ti1": 1.84, "C2": 0.34, "N6": -1.07, "C7": 0.33, "C11": 0.29, "N15": -1.17, "C16": 0.27, "C20": 0.34, "N24": -1.11, "C25": 0.32, "C29": -0.2, "C31": -0.14, "C33": -0.13, "C35": -0.17, "C37": -0.41}, "work_function_eV": {"clean": 4.58, "with_it": 3.8}, "d_band_centre_of_the_bonded_atoms_when_clean_eV": 1.03, "largest_move_of_a_slab_atom_Å": 0.65, "wavenumbers_cm-1": "665i 51 54 66 74 97 101 105 112 124 138 141 159 172 184 187 203 215 222 223 231 236 251 254 267 301 308 323 342 359 360 367 410 446 479 530 555 563 568 679 730 779 792 806 824 841 867 876 924 943 1001 1003 1016 1028 1029 1040 1052 1054 1056 1076 1081 1091 1100 1111 1119 1145 1153 1185 1214 1233 1259 1332 1364 1368 1369 1381 1383 1393 1396 1407 1408 1409 1417 1421 1427 1430 1434 1435 1439 1444 1448 1453 2769 2800 2858 2865 2878 2879 2884 2892 2893 2897 2929 2955 3001 3002 3006 3017 3057 3060 3111 3119 3131 3136", "structure_Å": "Ti1 0.00 0.00 2.51; C2 0.59 0.16 5.48; H3 0.24 1.04 6.07; H4 0.68 -0.68 6.20; H5 1.58 0.38 5.08; N6 -0.36 -0.17 4.43; C7 -1.64 -0.50 5.05; H8 -2.03 0.37 5.61; H9 -2.40 -0.79 4.32; H10 -1.52 -1.32 5.78; C11 -0.99 -2.79 2.69; H12 -0.88 -3.88 2.53; H13 -1.94 -2.51 2.21; H14 -1.05 -2.61 3.77; N15 0.14 -2.06 2.09; C16 1.36 -2.57 2.75; H17 1.49 -3.65 2.56; H18 1.30 -2.42 3.85; H19 2.26 -2.07 2.37; C20 2.95 0.87 2.93; H21 3.19 -0.21 2.88; H22 3.55 1.39 2.16; H23 3.28 1.25 3.92; N24 1.54 1.10 2.74; C25 1.18 2.49 2.94; H26 0.09 2.63 2.91; H27 1.62 3.14 2.15; H28 1.54 2.87 3.92; C29 -3.19 0.10 2.19; H30 -3.21 -0.98 2.27; C31 -4.35 0.94 2.27; H32 -5.38 0.60 2.29; C33 -3.91 2.27 2.32; H34 -4.54 3.16 2.38; C35 -2.48 2.27 2.30; H36 -1.88 3.17 2.41; C37 -1.99 0.92 2.23; H38 -1.21 0.77 0.96; Ti(s) 0.31 -2.12 -0.11; Ti(s) -3.19 1.33 0.23; Ti(s) -0.05 0.97 -0.80"}}, "notes": ["Ti(N(CH3)2)3(Cp)* is taken as it lands from the gas, with no full bond from its Ti to the slab. A form with one may be much lower, and may be the one in which it lands on another face.", "Whatever has over nine atoms other than H is in a wider cell than the rest. Each energy is taken against its own cell's clean slab.", "In RPBE the reactant lies above the free molecule at this structure, so that method's rates here mean little."], "doubts": ["Some of these results are doubtful; see the notes after them."], "notes_on_the_results": {"doubts": ["Ti(cyclo[CCHCHCHCH])(N(CH3)2)3* has a ring that lies on the slab, and holds its Ti by only one carbon, so it's well on the way to splitting."]}, "run_times": ["a search for a fragment's poses with the learned potential PET-MAD (166 atoms): 2,695 s on 16 vCPUs (Intel Xeon).", "a search for a step's saddles with the learned potential PET-MAD (166 atoms): 1,601 s on 16 vCPUs (AMD EPYC).", "rev-vdW-DF2 search for a saddle and its ends in our DFT code, with the learned potential PET-MAD choosing the steps, 2 runs (166 atoms): 1,282 to 5,387 s each on 16 vCPUs (AMD EPYC, Intel Xeon).", "rev-vdW-DF2 relaxation of a slab in our DFT code (128 atoms): 98 s on 16 vCPUs (AMD EPYC).", "rev-vdW-DF2 single point on a slab in our DFT code, with a search for lower electronic states, 3 runs (128 to 166 atoms): 168 to 794 s each on 16 vCPUs (AMD EPYC, Intel Xeon).", "r²SCAN+rVV10 single point on a slab in our DFT code, with a search for lower electronic states, 2 runs (128 to 166 atoms): 363 to 393 s each on 16 vCPUs (Intel Xeon).", "optB88-vdW single point on a slab in our DFT code, with a search for lower electronic states, 2 runs (128 to 166 atoms): 82 to 154 s each on 16 vCPUs (AMD EPYC, Intel Xeon).", "RPBE single point on a slab in our DFT code, with a search for lower electronic states, 2 runs (128 to 166 atoms): 49 to 87 s each on 16 vCPUs (AMD EPYC, Intel Xeon).", "searches for saddles and their ends with a learned potential, and not DFT (166 atoms): 17 s on one shared H100.", "rev-vdW-DF2 force constants of an adsorbate by finite differences in our DFT code, 7 runs (166 atoms): 1,637 to 5,490 s each on 16 vCPUs (AMD EPYC, Intel Xeon)."]}